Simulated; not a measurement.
{"formula": "CePuH2Br4", "space_group": "P-6m2", "property": "a calculation that gave no result", "of": {"calculation": "a fit to the energies of spin orders", "settings": {"transition": "Curie"}}, "method": {"name": "a fit to the energies of spin orders, for the crystal as relaxed in r²SCAN+rVV10", "program": "The DFT code for the ground state"}, "notes": ["The remaining notes are on the crystal's structure and ground state.", "r²SCAN leaves the 4f electron of trivalent Ce at the Fermi level, which can make an insulator a metal. A partly filled 4f shell has several states in r²SCAN, and a calculation can end in one that is up to 0.1 eV per atom above the lowest.", "A partly filled 5f shell has several states in r²SCAN, and a calculation can end in one that is up to 0.1 eV per atom above the lowest, with another gap and another ranking of the magnetic orders.", "r²SCAN puts the filled 5f levels of plutonium too high and the empty ones too low, so the real gap may be much wider than r²SCAN's, as it was by 1.5 to 2 eV in our tests of three dioxides. Spin–orbit coupling, which is left out, splits the 5f bands of plutonium, and may change the band gap markedly.", "r²SCAN+rVV10 can choose the wrong magnetic order, or give one to a crystal that really has none."], "caution": "The crystal's structure or ground state is in some doubt; see the notes after the results.", "structure": {"cell": {"a": 3.985, "c": 13.956}, "sites": [["Ce", "1a", 0, 0, 0], ["Pu", "1b", 0, 0, 0.5], ["H", "1c", "1/3", "2/3", 0], ["H", "1f", "2/3", "1/3", 0.5], ["Br", "2h", "1/3", "2/3", 0.3624], ["Br", "2i", "2/3", "1/3", 0.1404]], "relaxed_in": "r²SCAN+rVV10", "starting_structure": "a calculated one from the Open Quantum Materials Database"}, "ground_state": {"method": "r²SCAN+rVV10", "program": "dft", "energy_above_hull_meV_per_atom": 2, "magnetic_order": "ferromagnetic", "kind_of_order_is_decided_in_this_method": false}, "notes_on_the_results": {"notes": ["The calculation in r²SCAN+rVV10 gave no ordering temperature. The couplings were to be fitted to the energies of collinear orders. 15 runs were made, in cells of up to 32 atoms, of which 3 are left out, for moments that changed their sizes or directions. The k-meshes have 30 to 192 points. The order's distortion, which is averaged out of the structure, is left out of these runs too. It lowers the calculated order, so the model can understate that order's stability and its ordering temperature. That leaves too few to fix the couplings, so there are no values. Spins that turn over or change size with their order don't follow a Heisenberg model.", "The remaining notes are on the crystal's structure and ground state.", "The ground state's moments on plutonium are the spins alone, without the orbital moments that spin–orbit coupling brings. The real moments on plutonium, and their order, may be quite different, or they may vanish.", "The magnetic order is undecided, since an order that lay near or below parallel spins in rougher runs has no final run on this structure.", "A distortion to a lower symmetry strains the crystal by up to 0.3% and shifts atoms by up to 0.02 Å, which is averaged out in the structure that is given.", "The bands are those of the cell of 16 atoms that gives the energy. It is made of copies or near copies of a smaller one, of 8 atoms, but a fresh run in that ended 6.8 meV per atom higher, with a gap of 0.09 eV on its own k-mesh. Such a difference can come from another state of the electrons, from a slight distortion that is lost, or from the k-mesh.", "A further start on the same structure and k-points, with the DFT code's light search for a lower state, ended at the same energy. That search tries few states, and is no full test of this one's stability, so there may be a lower one, with other bands.", "No gap with spin–orbit coupling is given, since the r²SCAN+rVV10 runs with it weren't set up from these bands."]}, "run_times": {"this_calculation": ["r²SCAN+rVV10 single point, 13 runs (spin-polarised): from 2.4 min (16 atoms, 60 k-points) to 31 min (32 atoms, 36 k-points) on 16 vCPUs (Intel Xeon), summing to 2.9 h.", "r²SCAN+rVV10 single point, 2 runs (8 atoms, 192 k-points, spin-polarised): 3.2 to 5.5 min each on 4 vCPUs (Intel Xeon).", "Together these used 47 vCPU-hours."]}}